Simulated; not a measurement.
{"formula": "TbMnO3", "space_group": "Pnma", "property": "the optical frequencies, with the atoms that move in each", "method": {"name": "lattice dynamics at Γ, starting from the crystal as relaxed in HSE06", "program": "our DFT code", "run_in": "HSE06", "as_run": ["Our DFT code calculated the vibrations at Γ by perturbation theory in HSE06, for the relaxed crystal, in its magnetic order. The force constants come from a coarser k-mesh than usual, on which soft polar vibrations come out too soft."], "in_general": "The harmonic frequencies at the zone centre of the primitive cell are calculated in the ground state's own method and magnetic order, for a metal or an insulator. They leave out the longitudinal shift, anharmonicity and the rest of the zone, so they can't show that a crystal is stable. Against 15 or more crystals' measurements, r²SCAN's and HSE06's highest frequency was typically 2 or 3% off, more if soft. Our DFT code gives the force constants, or VASP the forces on displaced atoms, from which our own scripts take them. The scripts impose the crystal's symmetry and the acoustic sum rule, and find the modes.", "caveats": ["Our PAW files hold the 4f electrons of Tb in the core, as those of a trivalent ion, so its 4f moments and levels are left out unless a method treats that shell by name."]}, "notes": ["Our DFT code calculated the vibrations at Γ by perturbation theory in HSE06, for the relaxed crystal, in its magnetic order. The force constants come from a coarser k-mesh than usual, on which soft polar vibrations come out too soft."], "values": {"lowest_optical_vibration_at_Γ_in_cm⁻¹": 81, "highest_vibration_at_Γ_without_the_longitudinal_shift_in_cm⁻¹": 678}, "structure": {"cell": {"a": 5.881, "b": 7.332, "c": 5.281}, "sites": [["Tb", "4c", 0.0854, 0.25, 0.4829], ["Mn", "4a", 0, 0, 0], ["O", "4c", 0.4646, 0.25, 0.6101], ["O", "8d", 0.1696, 0.5528, 0.7045]], "relaxed_in": "HSE06", "starting_structure": "a measured one from the Crystallography Open Database"}, "notes_on_the_results": {"notes": ["Optical vibrations at Γ in cm⁻¹, each with the element that has the largest share of its kinetic energy: 81 (82% Tb), 93 (75% Tb), 114 (97% Tb), 115 (71% Tb), 115 (98% Tb), 136 (97% Tb), 141 (95% Tb), 162 (94% Tb), 162 (37% Mn), 167 (99% Tb), 168 (55% Mn), 179 (39% Mn), 183 (78% Mn), 194 (76% Mn), 204 (56% Mn), 215 (60% Mn), 252 (48% O), 258 (62% Mn), 271 (56% Mn), 278 (98% O), 284 (45% Mn), 285 (96% O), 312 (55% O), 317 (99% O), 321 (99% O), 326 (93% O), 331 (90% O), 331 (65% O), 332 (98% O), 334 (99% O), 339 (54% O), 352 (97% O), 359 (50% O), 380 (70% O), 381 (98% O), 395 (88% O), 396 (100% O), 410 (74% Mn), 464 (100% O), 473 (100% O), 478 (87% O), 488 (100% O), 508 (100% O), 509 (97% O), 521 (100% O), 525 (64% O), 530 (98% O), 540 (74% O), 542 (100% O), 545 (68% O), 579 (72% O), 583 (87% O), 584 (76% O), 590 (89% O), 632 (100% O), 672 (98% O), 678 (100% O). In a polar crystal these are the transverse frequencies.", "Each element's frequency in cm⁻¹, if one of its atoms moved in every primitive cell, all in step, with the other atoms held, as a root mean square over sites and directions: Tb 149, Mn 321 and O 445. The root mean square of all the frequencies at Γ, with the three acoustic ones as zero, is 379 cm⁻¹."]}, "run_times": {"this_calculation": ["Our DFT code, HSE06 DFPT Γ-point phonons with their ground state (20 atoms, 24 k-points, spin-polarised): 42 min on 32 vCPUs (AMD EPYC)."]}}